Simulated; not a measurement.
{"formula": "InPa2Se6", "space_group": "C2/m", "property": "electric field gradients and quadrupole couplings", "method": {"name": "r²SCAN+rVV10", "program": "dft", "known_error": "In our tests on 74 crystals, none a known magnet or with a U, 83 quadrupole couplings lay typically 10% from the measured ones, but small ones can be far off, and in four salts with nearly degenerate d orbitals Fe's Mössbauer splittings were mostly 1.6 to 3 times too large."}, "notes": ["The gradients are for atoms at rest. Vzz is the tensor's principal value of largest size. A coupling is the size of eQVzz/h, for the isotope's tabulated quadrupole moment Q (Stone, IAEA, INDC(NDS)-0833, 2021). A site's number counts its element's sites in the structure's order.", "Spin–orbit coupling is left out, which can move the gradients at and beside In and Pa. In our tests it moved some heavy elements' by next to nothing, and Bi's in Bi₂Se₃ by over half.", "The gradients are those of the magnetic state, whose order, uneven filling of the orbitals or slight distortion can give a site a gradient or an asymmetry that the structure's symmetry forbids. Where it makes a site's atoms differ, the largest is given. An NQR line leaves out the hyperfine field of that order, which would split it.", "The remaining notes are on the crystal's structure and ground state.", "Few compounds of Pa have been made, so a missing competing phase is likelier than usual.", "A partly filled 5f shell has several states in r²SCAN, and a calculation can end in one that is up to 0.1 eV per atom above the lowest, with another gap and another ranking of the magnetic orders.", "r²SCAN puts the filled 5f levels of protactinium too high and the empty ones too low, which can close a gap.", "r²SCAN+rVV10 can give a metal moments that are too large, or that the real one lacks, and can choose the wrong order."], "caution": "Some of these results are doubtful; see the notes after them.", "values": {"sites": {"In": {"Vzz_1e21_V_per_m2": -14.6, "asymmetry": 0.05, "Vzz_axis": "towards a neighbouring Se", "isotope": "115In", "quadrupole_coupling_size_MHz": 272, "highest_NQR_line_MHz": 45.4}, "Pa": {"Vzz_1e21_V_per_m2": null}, "Se1": {"Vzz_1e21_V_per_m2": 17.3, "asymmetry": 0.14}, "Se2": {"Vzz_1e21_V_per_m2": -7.55, "asymmetry": 0.06}, "Se3": {"Vzz_1e21_V_per_m2": 2.35, "asymmetry": 0.72}}}, "structure": {"cell": {"a": 12.789, "b": 3.973, "c": 8.909, "beta": 91.1}, "sites": [["In", "2a", 0, 0, 0], ["Pa", "4i", 0.2593, 0, 0.272], ["Se", "4i", 0.0783, 0, 0.7309], ["Se", "4i", 0.345, 0, 0.9442], ["Se", "4i", 0.3536, 0, 0.5705]], "relaxed_in": "r²SCAN+rVV10", "starting_structure": "a calculated one from the Alexandria database"}, "ground_state": {"method": "r²SCAN+rVV10", "program": "dft", "energy_above_hull_meV_per_atom": 7, "magnetic_order": "antiferromagnetic", "kind_of_order_is_decided_in_this_method": false}, "notes_on_the_results": {"notes": ["In 10²¹ V/m², Vzz comes out as +25.8 (asymmetry 1.00) at Pa. That isn't given as a value, since the f shell may be partly filled, and this calculation can't be relied on for which of its orbitals are filled.", "By Löwdin's projections, In's p orbital along the axis of Vzz holds 0.58 electrons, and the two across it 0.51 each on average. These counts move charge from anions to cations, so they compare only between sites with like neighbours, and to about 0.03 electron. In our tests an imbalance of under 0.2 electron followed the gradient poorly.", "At Se1, Se2 and Se3, a coarser mesh of k-points may change the gradient by up to a quarter, or by 0.04 × 10²¹ V/m² where it is small.", "Where the asymmetry is near 1, Vzz's sign and axis say little.", "The remaining notes are on the crystal's structure and ground state.", "The ground state's moments on protactinium are the spins alone, without the orbital moments that spin–orbit coupling brings. The real moments on protactinium, and their order, may be quite different, or they may vanish.", "The magnetic order is undecided, since the lowest states are too close to rank with confidence.", "Spin–orbit coupling takes the ground state's density of states at the Fermi level from 0.29 to 0.41 per eV per atom."]}, "run_times": {"this_property": ["r²SCAN+rVV10 single point with electric field gradients, 2 runs (18 atoms, spin-polarised): 2.1 min (216 k-points) and 6.3 min (432 k-points) on 16 vCPUs (Intel Xeon).", "r²SCAN+rVV10 single point (18 atoms, 320 k-points, spin-polarised): 3.0 min on 16 vCPUs (Intel Xeon).", "Together these used 3.1 vCPU-hours."]}}